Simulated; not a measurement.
{"material": "amorphous SiO₂/largely crystalline HfO₂ with an oxide layer of 50% Sr and 50% Y", "family": "dipole layers between amorphous silica and largely crystalline hafnia", "design": {"dopant": "Sr", "codopant": "Y", "share": 50}, "added_cations_1e14_per_cm2": {"Sr": 3.63, "Y": 3.63}, "method": "Learned potentials made this structure. NEP89 quenched the two films, and PET-MAD relaxed them, and then, with every mass set to 25 u, melted the middle of the stack at 5000 K, held it at 3200 K for 4.5 ps, cooled it to 1400 K in 9 ps and then to 100 K, and relaxed it. r²SCAN at 500 eV (PAW, Γ point, dipole correction) then relaxed it for up to 12 steps, towards 0.12 eV/Å. Atoms tagged 0 stayed where the potentials put them, and those tagged 2 moved as one body. The undoped stacks' and crystalline oxides' values were calculated beforehand in the DFT code, with the same PAW files. A threshold shift is the vacuum step of a blank, which is the same stack with a layer of HfO₂, less this stack's.", "check_against_measurements": "This method missed its check: for six elements, differences between mean shifts were 0.32 V off, where 0.25 was allowed and predicting no change gives 0.44. That supports a large change's direction, and not its size. The other quantities are unchecked. Measured with Sr alone, in other stacks: the most negative of five caps of unknown dose (Kirsch et al., Applied Physics Letters, 2008), whose shifts were 0.25 to 0.6 V in size (Sivasubramani et al., VLSI Symposium 2007). Measured with Y alone, in other stacks: −0.14 V for 0.1 nm of its oxide, and −0.22 V for 0.7 nm (Zheng et al., IEEE Transactions on Electron Devices, 2022).", "limits": "There is no silicon channel, gate metal or fixed charge, and the layer was put at the interface by hand. The potentials have no explicit long-range electrostatics. PET-MAD's energies favour large dipoles more than r²SCAN's do, so it probably exaggerates differences between layers. The slab's free faces can set its gap. The melt's height is fixed by an assumed volume for each oxide, which the added thickness mostly repeats.", "note": "This is one small glass. Its step scatters from glass to glass by 0.6 to 1.2 V, depending on the layer, so only the mean of many is a prediction. A state's shares are as the DFT code divides it among the atoms, and another division would give other shares.", "zero_of_the_shifts": "The blank only adds HfO₂ to HfO₂, which should shift nothing, yet its vacuum step lies 0.26 ± 0.05 V from that of the stack with no layer, for an unknown cause. So the zero of these shifts is unsure by about that much, and those from the blank were mostly more negative than the measured ones.", "threshold_shift_of_all_cells_V": {"mean": -0.611, "standard_error": 0.078, "cells": 128, "mean_from_the_stack_with_no_layer": -0.346}, "r2SCAN": {"vacuum_step_hafnia_less_silica_eV": 0.885, "slab_gap_eV": 1.722, "highest_filled_state_shares": {"O": 0.92, "Si": 0.0, "Hf": 0.0, "Sr": 0.02, "Y": 0.05}, "lowest_empty_state_shares": {"O": 0.47, "Si": 0.53, "Hf": 0.0, "Sr": 0.0, "Y": 0.0}, "threshold_shift_V": -2.714, "largest_force_left_eV_per_angstrom": 0.073, "dopants": {"Sr": {"effective_coordination_number": 5.21, "oxygen_bond_angstrom": 2.558, "share_of_its_oxygens_on_Si": 0.47, "share_of_its_oxygens_on_Hf": 0.47}, "Y": {"effective_coordination_number": 5.68, "oxygen_bond_angstrom": 2.278, "share_of_its_oxygens_on_Si": 0.19, "share_of_its_oxygens_on_Hf": 0.75}}, "Si_O_Si_bridges": 42, "oxygens_on_one_Si": 11, "O_O_bonds": 0}, "structure_from_the_learned_potentials": {"cell_angstrom": [10.5, 10.5, 29.0], "elements": "O O Si O O Si O O O O Si Si O Si O O Si Si Si O Si O O O Si Si O O O O Si Si O O O O Si O O O O O Si O Si Si O Si O O O O Si O O O O O O O O Si O Si Si Si O O Si O O O O O Hf O O O O O O Hf Hf Hf Hf O Hf Hf O O O O O O O Hf O Hf O O O O O O Hf O Hf Hf O O Hf O Hf O O O O O Hf Hf Hf O O Hf O O O Hf O O O Hf Hf O O Hf O O O O Hf Hf O O O Sr O O Y O O Y Y O Sr O Y Sr O Sr O O", "tags": "100111001101111001110010100101000110100000010100001100010110011111110101211221212111122111112222212112211222112221221111111122221112212212112222111111111111111111", "positions_angstrom": [[1.287, 5.513, 11.901], [4.109, 6.675, 7.297], [1.584, 4.051, 7.82], [9.191, 9.166, 11.825], [6.79, 5.677, 11.281], [1.535, 4.178, 11.061], [2.352, 7.379, 5.544], [8.678, 5.124, 7.438], [3.408, 1.928, 9.898], [8.787, 3.365, 9.513], [1.629, 8.667, 6.265], [8.127, 5.41, 12.169], [5.311, 9.431, 16.455], [1.624, 8.767, 9.427], [6.861, 10.4, 12.052], [1.655, 8.47, 7.891], [7.398, 9.168, 8.354], [6.085, 8.092, 15.888], [8.239, 10.322, 11.212], [2.804, 3.465, 11.815], [3.836, 0.393, 6.122], [2.869, 3.189, 7.352], [4.97, 7.342, 14.845], [0.127, 3.354, 7.656], [3.526, 6.661, 15.271], [7.943, 5.652, 6.074], [7.91, 9.407, 5.254], [0.236, 7.626, 13.142], [6.96, 10.434, 7.433], [2.547, 9.976, 9.777], [5.672, 6.67, 7.717], [6.789, 10.482, 5.812], [5.194, 10.15, 5.572], [0.626, 8.108, 10.42], [4.45, 9.744, 12.774], [5.534, 3.272, 6.479], [10.044, 7.782, 11.719], [0.074, 8.82, 5.777], [6.182, 8.06, 8.413], [6.534, 6.389, 6.386], [7.602, 4.289, 5.201], [2.514, 9.981, 5.87], [3.943, 3.288, 6.123], [5.05, 10.438, 10.181], [9.007, 8.393, 5.979], [5.245, 0.21, 11.834], [3.984, 0.674, 7.728], [2.973, 6.073, 6.291], [8.116, 2.613, 7.104], [3.692, 1.853, 5.368], [0.345, 3.032, 11.242], [1.731, 4.374, 9.443], [9.042, 3.619, 7.952], [3.614, 4.779, 5.469], [7.008, 1.477, 5.168], [4.498, 6.601, 10.71], [8.846, 6.849, 5.426], [9.159, 6.474, 11.389], [8.504, 3.814, 12.031], [8.65, 8.45, 7.578], [5.913, 5.393, 8.685], [3.809, 0.5, 9.318], [8.947, 1.281, 11.201], [9.259, 2.867, 10.965], [4.078, 2.8, 11.107], [5.484, 5.445, 10.291], [7.905, 5.772, 13.703], [5.075, 3.891, 10.532], [7.038, 2.917, 5.938], [7.906, 9.752, 9.74], [1.665, 5.462, 7.042], [4.911, 1.792, 12.066], [0.459, 6.017, 23.826], [9.308, 6.036, 20.121], [2.486, 4.241, 19.722], [8.1, 7.758, 21.817], [5.379, 0.763, 22.012], [6.734, 2.553, 19.898], [8.144, 2.506, 23.771], [3.981, 9.59, 20.221], [0.454, 2.517, 23.831], [5.176, 9.633, 18.538], [2.646, 7.763, 19.713], [0.122, 6.101, 18.178], [5.141, 5.912, 18.342], [0.452, 9.52, 23.832], [6.852, 4.258, 23.398], [8.022, 7.69, 19.72], [9.261, 9.521, 20.224], [1.24, 0.534, 18.033], [3.991, 5.972, 20.141], [6.408, 4.225, 18.041], [8.1, 4.256, 21.813], [8.144, 9.503, 23.777], [5.379, 4.263, 22.008], [1.602, 7.768, 23.403], [0.129, 0.765, 22.015], [2.528, 0.795, 19.725], [2.849, 7.774, 21.816], [1.441, 2.52, 19.763], [4.672, 2.418, 16.387], [8.099, 0.755, 21.819], [5.379, 7.766, 22.01], [9.207, 2.522, 19.96], [5.231, 2.498, 18.408], [0.127, 7.768, 22.016], [4.264, 2.514, 22.298], [6.85, 7.758, 23.401], [6.798, 9.336, 19.667], [6.465, 0.821, 18.127], [1.6, 0.768, 23.406], [8.149, 6.002, 23.772], [9.515, 2.512, 22.3], [3.89, 0.689, 18.22], [5.703, 2.511, 23.826], [2.895, 9.519, 23.776], [3.9, 4.14, 18.312], [9.118, 0.494, 18.06], [7.862, 4.29, 19.581], [0.072, 9.502, 18.656], [1.149, 5.94, 13.903], [10.49, 4.394, 14.17], [1.316, 4.353, 17.833], [7.884, 0.819, 19.655], [2.85, 4.266, 21.812], [2.9, 6.018, 23.767], [2.897, 2.521, 23.774], [9.517, 6.012, 22.299], [4.214, 7.843, 18.431], [3.814, 5.973, 16.688], [3.99, 2.434, 20.162], [9.513, 9.515, 22.303], [6.848, 0.758, 23.403], [6.742, 6.136, 19.694], [5.706, 6.012, 23.822], [4.267, 6.015, 22.294], [9.242, 7.872, 18.107], [0.129, 4.263, 22.014], [1.471, 6.027, 19.788], [1.469, 9.505, 20.111], [1.604, 4.265, 23.401], [4.262, 9.515, 22.301], [5.702, 9.511, 23.829], [2.85, 0.772, 21.819], [1.29, 7.914, 18.102], [3.317, 0.352, 15.822], [9.126, 4.607, 17.98], [9.138, 2.732, 15.953], [8.821, 4.843, 15.633], [2.255, 7.578, 14.952], [10.448, 6.226, 16.052], [0.029, 2.131, 14.383], [3.02, 3.823, 16.254], [9.67, 0.255, 14.693], [7.619, 0.675, 15.92], [7.338, 8.61, 15.047], [10.454, 2.457, 17.979], [5.711, 7.681, 12.57], [1.739, 2.182, 15.614], [9.763, 8.506, 15.223], [3.048, 5.288, 14.416], [6.423, 7.068, 17.097]]}, "structure_after_r2SCAN": {"cell_angstrom": [10.5, 10.5, 29.0], "elements": "O O Si O O Si O O O O Si Si O Si O O Si Si Si O Si O O O Si Si O O O O Si Si O O O O Si O O O O O Si O Si Si O Si O O O O Si O O O O O O O O Si O Si Si Si O O Si O O O O O Hf O O O O O O Hf Hf Hf Hf O Hf Hf O O O O O O O Hf O Hf O O O O O O Hf O Hf Hf O O Hf O Hf O O O O O Hf Hf Hf O O Hf O O O Hf O O O Hf Hf O O Hf O O O O Hf Hf O O O Sr O O Y O O Y Y O Sr O Y Sr O Sr O O", "tags": "100111001101111001110010100101000110100000010100001100010110011111110101211221212111122111112222212112211222112221221111111122221112212212112222111111111111111111", "positions_angstrom": [[1.31, 5.659, 11.704], [4.109, 6.675, 7.297], [1.584, 4.051, 7.82], [9.13, 9.077, 11.704], [6.733, 5.648, 11.272], [1.485, 4.249, 11.026], [2.352, 7.379, 5.544], [8.678, 5.124, 7.438], [3.369, 1.924, 9.899], [8.736, 3.412, 9.488], [1.629, 8.667, 6.265], [8.086, 5.349, 12.144], [5.785, 9.31, 15.922], [1.662, 8.731, 9.435], [6.94, 10.647, 12.042], [1.655, 8.47, 7.891], [7.398, 9.168, 8.354], [6.466, 7.975, 15.24], [8.294, 10.347, 11.194], [2.671, 3.429, 11.825], [3.836, 0.393, 6.122], [2.869, 3.189, 7.352], [5.258, 7.271, 14.288], [0.127, 3.354, 7.656], [3.848, 6.617, 14.836], [7.943, 5.652, 6.074], [7.91, 9.407, 5.254], [0.284, 7.659, 13.055], [6.96, 10.434, 7.433], [2.601, 9.934, 9.765], [5.672, 6.67, 7.717], [6.789, 10.482, 5.812], [5.194, 10.15, 5.572], [0.602, 8.097, 10.365], [4.568, 9.98, 12.869], [5.534, 3.272, 6.479], [10.036, 7.718, 11.665], [0.074, 8.82, 5.777], [6.182, 8.06, 8.413], [6.534, 6.389, 6.386], [7.602, 4.289, 5.201], [2.514, 9.981, 5.87], [3.943, 3.288, 6.123], [5.074, 10.521, 10.233], [9.007, 8.393, 5.979], [5.311, 0.415, 11.86], [3.984, 0.674, 7.728], [2.973, 6.073, 6.291], [8.116, 2.613, 7.104], [3.692, 1.853, 5.368], [0.292, 3.112, 11.184], [1.757, 4.354, 9.413], [9.042, 3.619, 7.952], [3.614, 4.779, 5.469], [7.008, 1.477, 5.168], [4.548, 6.781, 10.548], [8.846, 6.849, 5.426], [9.119, 6.418, 11.351], [8.391, 3.729, 11.973], [8.65, 8.45, 7.578], [5.913, 5.393, 8.685], [3.821, 0.508, 9.335], [9.055, 1.254, 10.988], [9.228, 2.867, 10.914], [3.974, 2.874, 11.084], [5.435, 5.512, 10.267], [7.94, 5.649, 13.677], [4.845, 4.03, 10.467], [7.038, 2.917, 5.938], [7.797, 9.753, 9.761], [1.665, 5.462, 7.042], [4.938, 1.984, 12.032], [1.098, 5.929, 23.276], [9.954, 5.978, 19.583], [3.147, 4.15, 19.17], [8.738, 7.67, 21.267], [6.018, 0.675, 21.462], [7.353, 2.467, 19.296], [8.783, 2.418, 23.221], [4.631, 9.511, 19.654], [1.093, 2.429, 23.281], [5.81, 9.57, 17.981], [3.313, 7.657, 19.179], [0.734, 6.011, 17.761], [5.77, 5.812, 17.739], [1.091, 9.432, 23.282], [7.491, 4.17, 22.848], [8.641, 7.621, 19.21], [9.891, 9.443, 19.691], [1.942, 0.36, 17.461], [4.643, 5.853, 19.559], [7.11, 4.142, 17.368], [8.739, 4.167, 21.263], [8.783, 9.415, 23.227], [6.018, 4.175, 21.458], [2.24, 7.68, 22.853], [0.768, 0.677, 21.465], [3.183, 0.706, 19.186], [3.488, 7.686, 21.266], [2.09, 2.423, 19.143], [5.3, 2.308, 15.766], [8.738, 0.666, 21.269], [6.018, 7.678, 21.46], [9.833, 2.411, 19.427], [5.866, 2.398, 17.829], [0.766, 7.679, 21.466], [4.903, 2.425, 21.748], [7.489, 7.67, 22.852], [7.439, 9.252, 19.08], [7.126, 0.726, 17.519], [2.238, 0.68, 22.856], [8.788, 5.914, 23.222], [10.154, 2.424, 21.75], [4.546, 0.643, 17.671], [6.342, 2.423, 23.276], [3.534, 9.431, 23.226], [4.563, 4.025, 17.729], [9.825, 0.367, 17.528], [8.49, 4.171, 19.065], [0.742, 9.397, 18.163], [1.268, 6.002, 13.822], [10.653, 4.381, 13.845], [1.96, 4.338, 17.296], [8.559, 0.72, 19.071], [3.489, 4.178, 21.262], [3.539, 5.93, 23.217], [3.536, 2.433, 23.224], [10.156, 5.924, 21.75], [4.907, 7.741, 17.907], [4.319, 5.886, 16.185], [4.63, 2.358, 19.605], [10.152, 9.426, 21.753], [7.487, 0.67, 22.853], [7.389, 6.053, 19.053], [6.345, 5.923, 23.272], [4.906, 5.926, 21.744], [9.851, 7.816, 17.604], [0.768, 4.174, 21.464], [2.119, 5.927, 19.32], [2.125, 9.414, 19.605], [2.243, 4.177, 22.851], [4.901, 9.427, 21.751], [6.341, 9.423, 23.279], [3.489, 0.684, 21.269], [1.934, 7.784, 17.616], [3.638, 0.139, 15.371], [9.81, 4.462, 17.557], [9.452, 2.642, 15.575], [9.009, 4.752, 15.463], [2.614, 7.615, 14.665], [10.774, 6.237, 15.638], [0.333, 2.165, 13.987], [3.577, 3.708, 15.717], [9.775, 0.345, 14.003], [7.668, 0.904, 15.12], [7.553, 8.558, 14.22], [11.106, 2.339, 17.393], [5.961, 7.976, 12.155], [2.049, 2.147, 15.288], [9.822, 8.666, 15.044], [3.226, 5.276, 14.043], [7.0, 6.917, 16.351]]}, "run_times": ["melt and quench of 2 cells with the learned potential PET-MAD, 64 runs (162 atoms): 1,998 to 7,492 s each on 4 vCPUs (AMD EPYC, Intel Xeon).", "r²SCAN relaxation, 128 runs (162 atoms): 122 to 1,138 s each on 16 vCPUs (AMD EPYC, Intel Xeon).", "HSE06 single point, 4 runs (162 atoms): 464 to 1,174 s each on 16 vCPUs (AMD EPYC, Intel Xeon)."]}